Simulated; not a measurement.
{"formula": "NaLi2Rh3O6", "space_group": "C2/m", "property": "band gap", "method": {"name": "HSE06, without phonons or spin–orbit coupling, but for the values that name the coupling", "program": "dft", "known_error": "In our tests on 13 compounds of Ru, Rh or Os without moments, to which it gave under 2.3 eV, HSE06's gap was always wider than the measured one, by 0.35 eV on average."}, "notes": ["If this gap lies between the filled and the empty d levels of Rh, excitations within that shell can absorb light far below it.", "HSE06's band edges were sought on its k-mesh, at points where the ground state's bands lie at or near their edges, and where its own levels pointed to a narrower gap. So a place that symmetry doesn't fix is usually taken from those bands, and is only rough.", "Coordinates of k are in the reciprocal axes of the conventional cell."], "structure": {"cell": {"a": 13.129, "b": 3.072, "c": 6.018, "beta": 101.44}, "sites": [["Na", "2a", 0, 0, 0], ["Li", "4i", 0.3308, 0, 0.6588], ["Rh", "2c", 0, 0, 0.5], ["Rh", "4i", 0.3333, 0, 0.1675], ["O", "4i", 0.1612, 0, 0.5976], ["O", "4i", 0.1758, 0, 0.0682], ["O", "4i", 0.4941, 0, 0.2744]], "relaxed_in": "r²SCAN", "starting_structure": "a calculated one from the Alexandria database"}, "values": {"band_gap_eV": 3.21, "gap_type": "indirect", "valence_top_at": "near k = (0.67, 0, 0.11)", "conduction_bottom_at": "near k = (0, 0.28, 0.5)", "least_direct_gap_eV": 3.27, "least_direct_gap_at": "near k = (0.14, 0.25, −0.5)", "band_gap_with_spin_orbit_eV": 3.21}, "ground_state": {"method": "r²SCAN", "program": "dft", "energy_above_hull_meV_per_atom": 15, "band_gap_eV": 1.71, "magnetic_order": "none"}, "notes_on_the_results": {"notes": ["Spin–orbit coupling doesn't change the gap in r²SCAN on this structure, and so is taken not to change HSE06's."]}, "run_times": {"this_property": ["HSE06 single point with band energies (12 atoms, 80 k-points, bands at 7 k-points): 35 s on 16 vCPUs (Intel Xeon).", "r²SCAN+SOC single point with band energies (12 atoms, 80 k-points, with a search for the band edges over many further k-points): 12 s on 16 vCPUs (AMD EPYC).", "Together these used 13 vCPU-minutes.", "Of these, the runs added for a study of the band edges with spin–orbit coupling (methods run: r²SCAN+SOC) used 3.2 vCPU-minutes.", "A calculation may also rest on runs that weren't added for it."]}}